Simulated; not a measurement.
{"material": "amorphous Al₀.₈Ga₀.₂O₁.₅ on Si", "family": "amorphous insulators on silicon, germanium and other cubic channels", "design": {"channel": "Si", "host": "Al", "guest": "Ga", "share": 0.2, "nitrogen": 0}, "what": "one periodic stack of amorphous Al₀.₈Ga₀.₂O₁.₅ and Si(001), with two interfaces", "formula": "Al43Ga11O97Si88", "method": "A stack is periodic, with two abrupt interfaces on Si(001), and has no native oxide, interlayer, hydrogen or fixed charge. The insulator has just enough extra anions to take the electrons of the faces' cut bonds. The insulator was melted and quenched between the faces by the learned potential PET-MAD, with every mass set to 25 u, under restraints that keep the channel whole, its back bonds free of anions, the anions apart and the film unpolarised. Then r²SCAN relaxed it for up to about eight steps at one k-point, with the channel's inner planes held, and lined up the two sides by the potentials at their atoms. The insulator's edges are medians over 6 cells of the glass alone, which PET-MAD quenched and r²SCAN relaxed. They are from PBE0 with 1/ε∞ of exact exchange, in one snapshot of PET-MAD's zero-point and 300 K vibrations. The channel's edges are HSE06's at r²SCAN's lattice, with the valence edge raised as spin–orbit coupling raises r²SCAN's. The code is our DFT code, but for the channel's lattice and spin–orbit shift and the glass's ε∞, which are VASP's.", "check_against_measurements": {"summary": "This method failed its check, against internal photoemission from one group on 12 channels and photoemission from seven groups on silicon. Between channels, a change in the insulator's conduction edge over the channel's valence edge was 0.68 eV off (root mean square), where 0.5 was allowed and predicting no change gives 0.70. A change of insulator was 0.69 eV off for electrons, against 0.64, and 0.87 for holes, against 0.92. Without silica, both were about twice as far off as predicting no change. Against internal photoemission, the conduction edges of insulators other than silica lay 0.5 eV too low on silicon, on average, and 0.5 eV too high on germanium. Barriers for holes were 0.7 eV too high on average, and Al₂O₃'s and HfO₂'s on silicon 0.9 to 2.3 eV too high. Nine of the alloy channels weren't compared, SiGe among them. The channel's gap, which the barrier for electrons subtracts, is unchecked, as are the density, the permittivity and the bonds.", "properties": {}}, "caveats": ["The potential feels no long-range field, and it sets where the ions near the interface end up, and so the interface's dipole. Melting eight pairs again in r²SCAN moved their mean barriers by up to 0.7 eV, and the standard errors leave that out.", "A stack has a gap if r²SCAN gives it over 0.3 eV at its one k-point. The others are averaged in, and the mean is unsound if they are the majority.", "By our own rule, a cell is partly crystallised if its cations' strongest Bragg peak is over half a perfect crystal's. Glassy ones have 0.15 to 0.4 of it, and some lie between.", "The hybrid's gaps of these glasses can miss those of real films by about 2 eV either way. Silica's is 9.9 eV against a measured 8.9 (Afanas'ev and Stesmans, 2000)."], "why_null": "On silicon, melts by this potential put the conduction edges of Al₂O₃, AlN and ZrO₂ 0.9 to 1.7 eV below those from internal photoemission, so such melts' barriers are left null where the cations are mostly Al or mostly Zr.", "against_photoemission": "This very pair wasn't compared. In the check's Al₂O₃ on Si, the insulator's conduction edge over the channel's valence edge is 1.37 eV below the median of 4 series of measurements (whose values span 0.6 eV), and the barrier for holes is 1.87 eV above the median of 6 series of measurements (whose values span 1.0 eV). This design may miss by another amount.", "this_stack": {"electron_barrier_ev": null, "hole_barrier_ev": null, "r2scan_gap_at_one_k_point_ev": 0.539}, "mean_of_all_stacks": {"electron_barrier_ev": null, "hole_barrier_ev": null, "percent_with_a_gap": 70.0}, "partly_crystallised": false, "strongest_bragg_peak_of_the_cations": 0.24, "mean_atom_of_the_channel_faces": {"bonds_to_insulator_anions": 2.0, "bonds_to_insulator_cations": 0.0, "bonds_along_the_face": 0.0, "share_with_under_four_bonds": 0.0}, "largest_force_left_ev_angstrom": 0.225, "quench_ps": 14.1, "structure_from_learned_potential": {"lattice_angstrom": [[10.88, 0.0, 0.0], [0.0, 10.88, 0.0], [0.0, 0.0, 30.887]], "sites_fractional": [["Si", 0.0177, 0.0193, 0.4361], ["Si", 0.2225, 0.2268, 0.4371], ["Si", 0.9952, 0.4771, 0.4438], ["Si", 0.2871, 0.7771, 0.4414], ["Si", 0.4887, 0.9923, 0.4404], ["Si", 0.7809, 0.2768, 0.4433], ["Si", 0.534, 0.5348, 0.4403], ["Si", 0.7501, 0.7367, 0.4536], ["Si", 0.126, 0.3759, 0.3947], ["Si", 0.3778, 0.1283, 0.396], ["Si", 0.1328, 0.874, 0.3972], ["Si", 0.3837, 0.6301, 0.3968], ["Si", 0.634, 0.3808, 0.3988], ["Si", 0.8757, 0.1318, 0.3958], ["Si", 0.6401, 0.8794, 0.4026], ["Si", 0.8861, 0.6299, 0.4033], ["Si", 0.0008, 0.2525, 0.351], ["Si", 0.2528, 0.0019, 0.352], ["Si", 0.0034, 0.7502, 0.3545], ["Si", 0.2545, 0.5042, 0.3534], ["Si", 0.5051, 0.2559, 0.3539], ["Si", 0.7517, 0.0024, 0.3536], ["Si", 0.5096, 0.7576, 0.354], ["Si", 0.7575, 0.5074, 0.3546], ["Si", 0.125, 0.125, 0.3082], ["Si", 0.375, 0.375, 0.3082], ["Si", 0.125, 0.625, 0.3082], ["Si", 0.375, 0.875, 0.3082], ["Si", 0.625, 0.125, 0.3082], ["Si", 0.875, 0.375, 0.3082], ["Si", 0.625, 0.625, 0.3082], ["Si", 0.875, 0.875, 0.3082], ["Si", 0.0, 0.0, 0.2642], ["Si", 0.25, 0.25, 0.2642], ["Si", 0.0, 0.5, 0.2642], ["Si", 0.25, 0.75, 0.2642], ["Si", 0.5, 0.0, 0.2642], ["Si", 0.75, 0.25, 0.2642], ["Si", 0.5, 0.5, 0.2642], ["Si", 0.75, 0.75, 0.2642], ["Si", 0.125, 0.375, 0.2201], ["Si", 0.375, 0.125, 0.2201], ["Si", 0.125, 0.875, 0.2201], ["Si", 0.375, 0.625, 0.2201], ["Si", 0.625, 0.375, 0.2201], ["Si", 0.875, 0.125, 0.2201], ["Si", 0.625, 0.875, 0.2201], ["Si", 0.875, 0.625, 0.2201], ["Si", 0.0, 0.25, 0.1761], ["Si", 0.25, 0.0, 0.1761], ["Si", 0.0, 0.75, 0.1761], ["Si", 0.25, 0.5, 0.1761], ["Si", 0.5, 0.25, 0.1761], ["Si", 0.75, 0.0, 0.1761], ["Si", 0.5, 0.75, 0.1761], ["Si", 0.75, 0.5, 0.1761], ["Si", 0.125, 0.125, 0.1321], ["Si", 0.375, 0.375, 0.1321], ["Si", 0.125, 0.625, 0.1321], ["Si", 0.375, 0.875, 0.1321], ["Si", 0.625, 0.125, 0.1321], ["Si", 0.875, 0.375, 0.1321], ["Si", 0.625, 0.625, 0.1321], ["Si", 0.875, 0.875, 0.1321], ["Si", 0.0004, 0.0027, 0.0872], ["Si", 0.2472, 0.2535, 0.0878], ["Si", 0.9994, 0.5048, 0.0871], ["Si", 0.2473, 0.75, 0.0851], ["Si", 0.502, 0.0011, 0.0875], ["Si", 0.7463, 0.2491, 0.0865], ["Si", 0.5009, 0.5004, 0.0849], ["Si", 0.7477, 0.7484, 0.088], ["Si", 0.1255, 0.3807, 0.0431], ["Si", 0.3759, 0.1305, 0.0447], ["Si", 0.1204, 0.8807, 0.0402], ["Si", 0.3756, 0.6262, 0.0394], ["Si", 0.6255, 0.372, 0.0388], ["Si", 0.8737, 0.1252, 0.0428], ["Si", 0.6264, 0.8738, 0.0436], ["Si", 0.87, 0.6263, 0.0424], ["Si", 0.9853, 0.2683, 0.0007], ["Si", 0.2744, 0.9913, 0.0001], ["Si", 0.967, 0.7767, 0.9988], ["Si", 0.2678, 0.4798, 0.9958], ["Si", 0.4726, 0.2666, 0.9956], ["Si", 0.7631, 0.984, 0.9986], ["Si", 0.4828, 0.7761, 0.9973], ["Si", 0.7772, 0.474, 0.9965], ["Al", 0.3463, 0.6519, 0.588], ["Al", 0.9122, 0.6136, 0.6521], ["O", 0.7744, 0.3584, 0.716], ["Al", 0.199, 0.0535, 0.8237], ["O", 0.6996, 0.5938, 0.736], ["O", 0.0376, 0.1201, 0.555], ["Ga", 0.6348, 0.2599, 0.7217], ["O", 0.2805, 0.354, 0.6512], ["Al", 0.5089, 0.4648, 0.5406], ["Al", 0.3316, 0.9443, 0.6291], ["Al", 0.9979, 0.9681, 0.8624], ["O", 0.7788, 0.5278, 0.6437], ["O", 0.1864, 0.6383, 0.57], ["O", 0.0495, 0.9965, 0.8072], ["O", 0.8011, 0.247, 0.8051], ["O", 0.2843, 0.2215, 0.5748], ["O", 0.69, 0.7423, 0.602], ["O", 0.4954, 0.2973, 0.5269], ["Al", 0.8711, 0.4391, 0.8489], ["Al", 0.0026, 0.8576, 0.6797], ["Ga", 0.6234, 0.9531, 0.7522], ["O", 0.1816, 0.1245, 0.7091], ["Ga", 0.4309, 0.4649, 0.656], ["Al", 0.0072, 0.6782, 0.8497], ["O", 0.0567, 0.5134, 0.6528], ["O", 0.7278, 0.2238, 0.4884], ["Ga", 0.2543, 0.8547, 0.5315], ["Al", 0.1613, 0.68, 0.9315], ["O", 0.9241, 0.6832, 0.5894], ["Al", 0.6382, 0.5062, 0.9045], ["Al", 0.7696, 0.7272, 0.8565], ["Al", 0.3754, 0.8609, 0.8133], ["O", 0.0746, 0.3788, 0.7361], ["Al", 0.1946, 0.0911, 0.5665], ["Al", 0.3213, 0.3254, 0.8162], ["O", 0.2623, 0.0519, 0.9489], ["O", 0.4844, 0.3449, 0.6143], ["O", 0.8899, 0.375, 0.4573], ["Al", 0.0742, 0.5165, 0.7109], ["O", 0.3364, 0.8213, 0.5898], ["O", 0.5216, 0.8451, 0.7827], ["Al", 0.1619, 0.1667, 0.9226], ["Al", 0.7566, 0.0617, 0.5915], ["O", 0.8843, 0.3715, 0.9858], ["Ga", 0.2344, 0.9663, 0.7252], ["Al", 0.8535, 0.6147, 0.766], ["Al", 0.5483, 0.7835, 0.896], ["O", 0.1996, 0.0383, 0.6218], ["O", 0.1311, 0.6226, 0.8787], ["O", 0.6866, 0.982, 0.6369], ["O", 0.8683, 0.0586, 0.8589], ["O", 0.0642, 0.5255, 0.4874], ["O", 0.9363, 0.5986, 0.7143], ["O", 0.246, 0.8081, 0.9258], ["Al", 0.1329, 0.3895, 0.6284], ["O", 0.4292, 0.0809, 0.6387], ["O", 0.8664, 0.8815, 0.9825], ["O", 0.6294, 0.1245, 0.869], ["Al", 0.3669, 0.6178, 0.8256], ["O", 0.3167, 0.455, 0.5478], ["O", 0.5658, 0.5731, 0.6568], ["O", 0.8733, 0.5985, 0.8627], ["O", 0.0548, 0.2463, 0.6356], ["O", 0.8397, 0.9409, 0.5652], ["O", 0.363, 0.3658, 0.9833], ["Ga", 0.1591, 0.4483, 0.8838], ["Al", 0.0927, 0.1078, 0.6604], ["O", 0.8758, 0.468, 0.7906], ["Ga", 0.1552, 0.4997, 0.5342], ["O", 0.6409, 0.6358, 0.45], ["O", 0.0539, 0.2075, 0.9599], ["O", 0.4483, 0.2774, 0.8489], ["O", 0.251, 0.736, 0.4913], ["O", 0.489, 0.585, 0.7847], ["Al", 0.7207, 0.0048, 0.8486], ["O", 0.325, 0.6078, 0.6435], ["O", 0.6412, 0.6505, 0.8797], ["O", 0.1215, 0.1213, 0.4497], ["O", 0.7822, 0.7527, 0.5058], ["O", 0.2148, 0.5308, 0.9488], ["O", 0.249, 0.2969, 0.9023], ["Al", 0.6858, 0.4958, 0.6916], ["O", 0.2715, 0.7331, 0.7967], ["O", 0.6597, 0.4469, 0.5708], ["O", 0.2058, 0.2094, 0.8031], ["O", 0.0709, 0.3886, 0.5733], ["O", 0.3839, 0.8909, 0.9934], ["O", 0.2533, 0.2861, 0.4837], ["Al", 0.4158, 0.3218, 0.9039], ["O", 0.5861, 0.3152, 0.7781], ["O", 0.7165, 0.3999, 0.8669], ["O", 0.4937, 0.6026, 0.5735], ["O", 0.191, 0.629, 0.7201], ["Al", 0.4849, 0.434, 0.7607], ["O", 0.9579, 0.9674, 0.4806], ["O", 0.6384, 0.8265, 0.7117], ["O", 0.2987, 0.9785, 0.7774], ["O", 0.3407, 0.3727, 0.7632], ["Al", 0.5752, 0.0779, 0.9219], ["O", 0.0136, 0.3845, 0.8668], ["Ga", 0.8968, 0.1003, 0.7991], ["O", 0.4281, 0.7466, 0.8552], ["O", 0.4902, 0.2102, 0.9432], ["O", 0.313, 0.8682, 0.6804], ["Al", 0.5951, 0.1744, 0.5138], ["O", 0.4846, 0.5034, 0.4872], ["O", 0.1017, 0.8524, 0.727], ["Al", 0.8053, 0.773, 0.5615], ["Al", 0.3367, 0.3033, 0.5288], ["Al", 0.6415, 0.5824, 0.6062], ["Al", 0.1294, 0.235, 0.7517], ["O", 0.753, 0.719, 0.7978], ["Al", 0.1402, 0.7279, 0.7639], ["Al", 0.6098, 0.7013, 0.7675], ["O", 0.6842, 0.8651, 0.8712], ["Ga", 0.6385, 0.274, 0.8349], ["Al", 0.369, 0.236, 0.6228], ["O", 0.012, 0.6765, 0.7917], ["O", 0.9703, 0.1894, 0.755], ["Al", 0.2399, 0.7148, 0.6741], ["O", 0.3114, 0.9665, 0.853], ["O", 0.65, 0.2267, 0.6566], ["O", 0.532, 0.4063, 0.7055], ["O", 0.529, 0.7345, 0.9506], ["O", 0.4852, 0.9461, 0.9112], ["O", 0.0854, 0.8683, 0.555], ["Al", 0.8771, 0.33, 0.7606], ["O", 0.8703, 0.774, 0.6671], ["O", 0.1175, 0.0676, 0.8804], ["Al", 0.9796, 0.2515, 0.5832], ["O", 0.7229, 0.5189, 0.9517], ["O", 0.0253, 0.7074, 0.9582], ["O", 0.1058, 0.7675, 0.645], ["O", 0.626, 0.1367, 0.5693], ["Ga", 0.7099, 0.821, 0.6578], ["O", 0.4901, 0.4567, 0.9105], ["O", 0.2839, 0.0138, 0.5309], ["O", 0.5812, 0.0905, 0.719], ["O", 0.9766, 0.0055, 0.6653], ["Ga", 0.6572, 0.2948, 0.6], ["Al", 0.9758, 0.9768, 0.5349], ["Al", 0.0731, 0.7395, 0.589], ["O", 0.7414, 0.0043, 0.7905], ["Al", 0.3226, 0.9348, 0.9096], ["O", 0.6913, 0.0472, 0.9586], ["O", 0.8283, 0.2121, 0.593], ["O", 0.9435, 0.8184, 0.8657], ["Al", 0.5813, 0.0836, 0.6613], ["O", 0.5334, 0.056, 0.4847], ["O", 0.2889, 0.476, 0.8406], ["O", 0.3886, 0.8844, 0.4524]]}, "structure_after_r2scan": {"lattice_angstrom": [[10.88, 0.0, 0.0], [0.0, 10.88, 0.0], [0.0, 0.0, 30.887]], "sites_fractional": [["Si", 0.018, 0.0189, 0.4353], ["Si", 0.2191, 0.2275, 0.4388], ["Si", 0.988, 0.4746, 0.4424], ["Si", 0.2835, 0.7737, 0.4406], ["Si", 0.4831, 0.9887, 0.4402], ["Si", 0.7752, 0.2749, 0.4416], ["Si", 0.5284, 0.53, 0.4397], ["Si", 0.744, 0.7317, 0.4507], ["Si", 0.1242, 0.3743, 0.3953], ["Si", 0.3742, 0.1283, 0.3972], ["Si", 0.1312, 0.873, 0.3971], ["Si", 0.3804, 0.6273, 0.3967], ["Si", 0.6293, 0.3786, 0.3982], ["Si", 0.874, 0.1297, 0.3958], ["Si", 0.6366, 0.8779, 0.4028], ["Si", 0.8831, 0.6287, 0.4024], ["Si", 0.9997, 0.251, 0.351], ["Si", 0.2517, 0.0016, 0.3521], ["Si", 0.0022, 0.7492, 0.354], ["Si", 0.252, 0.502, 0.353], ["Si", 0.5023, 0.2529, 0.3536], ["Si", 0.7499, 0.0004, 0.3535], ["Si", 0.5074, 0.756, 0.3539], ["Si", 0.755, 0.5053, 0.3542], ["Si", 0.125, 0.125, 0.3082], ["Si", 0.375, 0.375, 0.3082], ["Si", 0.125, 0.625, 0.3082], ["Si", 0.375, 0.875, 0.3082], ["Si", 0.625, 0.125, 0.3082], ["Si", 0.875, 0.375, 0.3082], ["Si", 0.625, 0.625, 0.3082], ["Si", 0.875, 0.875, 0.3082], ["Si", 0.0, 0.0, 0.2642], ["Si", 0.25, 0.25, 0.2642], ["Si", 0.0, 0.5, 0.2642], ["Si", 0.25, 0.75, 0.2642], ["Si", 0.5, 0.0, 0.2642], ["Si", 0.75, 0.25, 0.2642], ["Si", 0.5, 0.5, 0.2642], ["Si", 0.75, 0.75, 0.2642], ["Si", 0.125, 0.375, 0.2201], ["Si", 0.375, 0.125, 0.2201], ["Si", 0.125, 0.875, 0.2201], ["Si", 0.375, 0.625, 0.2201], ["Si", 0.625, 0.375, 0.2201], ["Si", 0.875, 0.125, 0.2201], ["Si", 0.625, 0.875, 0.2201], ["Si", 0.875, 0.625, 0.2201], ["Si", 0.0, 0.25, 0.1761], ["Si", 0.25, 0.0, 0.1761], ["Si", 0.0, 0.75, 0.1761], ["Si", 0.25, 0.5, 0.1761], ["Si", 0.5, 0.25, 0.1761], ["Si", 0.75, 0.0, 0.1761], ["Si", 0.5, 0.75, 0.1761], ["Si", 0.75, 0.5, 0.1761], ["Si", 0.125, 0.125, 0.1321], ["Si", 0.375, 0.375, 0.1321], ["Si", 0.125, 0.625, 0.1321], ["Si", 0.375, 0.875, 0.1321], ["Si", 0.625, 0.125, 0.1321], ["Si", 0.875, 0.375, 0.1321], ["Si", 0.625, 0.625, 0.1321], ["Si", 0.875, 0.875, 0.1321], ["Si", 0.0001, 0.0014, 0.0874], ["Si", 0.2482, 0.2518, 0.0885], ["Si", 0.9999, 0.503, 0.0871], ["Si", 0.2475, 0.7475, 0.0852], ["Si", 0.503, 0.9987, 0.088], ["Si", 0.7464, 0.2471, 0.0869], ["Si", 0.4997, 0.4984, 0.085], ["Si", 0.749, 0.7462, 0.0882], ["Si", 0.1227, 0.3727, 0.0435], ["Si", 0.3729, 0.1246, 0.0455], ["Si", 0.118, 0.8755, 0.0409], ["Si", 0.3713, 0.6197, 0.0385], ["Si", 0.6228, 0.3675, 0.0393], ["Si", 0.8696, 0.1197, 0.043], ["Si", 0.6244, 0.8688, 0.0441], ["Si", 0.8676, 0.6207, 0.0421], ["Si", 0.9816, 0.2607, 0.0017], ["Si", 0.2726, 0.983, 0.0016], ["Si", 0.9654, 0.7712, 0.9996], ["Si", 0.2637, 0.4674, 0.9961], ["Si", 0.4703, 0.2582, 0.9973], ["Si", 0.7608, 0.9768, 0.999], ["Si", 0.481, 0.7696, 0.9986], ["Si", 0.7743, 0.4664, 0.997], ["Al", 0.3304, 0.6194, 0.5844], ["Al", 0.9015, 0.6053, 0.6529], ["O", 0.75, 0.3548, 0.7187], ["Al", 0.1886, 0.0319, 0.8248], ["O", 0.6821, 0.5971, 0.7381], ["O", 0.0347, 0.1093, 0.5553], ["Ga", 0.6113, 0.2504, 0.7212], ["O", 0.2743, 0.3333, 0.6505], ["Al", 0.5218, 0.4585, 0.5391], ["Al", 0.3253, 0.9261, 0.6288], ["Al", 0.9846, 0.9543, 0.863], ["O", 0.7641, 0.5265, 0.6475], ["O", 0.1672, 0.6276, 0.5691], ["O", 0.038, 0.9792, 0.8078], ["O", 0.7755, 0.2221, 0.8034], ["O", 0.2853, 0.2099, 0.5745], ["O", 0.6812, 0.7322, 0.5995], ["O", 0.4892, 0.2978, 0.5273], ["Al", 0.8623, 0.4272, 0.8522], ["Al", 0.9936, 0.8451, 0.6815], ["Ga", 0.6089, 0.9388, 0.7512], ["O", 0.1747, 0.1092, 0.7119], ["Ga", 0.4171, 0.4471, 0.6561], ["Al", 1.0, 0.664, 0.8512], ["O", 0.0435, 0.5043, 0.6517], ["O", 0.7192, 0.2247, 0.4869], ["Ga", 0.2478, 0.8384, 0.5324], ["Al", 0.1573, 0.6677, 0.9327], ["O", 0.9106, 0.6787, 0.5902], ["Al", 0.63, 0.4941, 0.9055], ["Al", 0.7676, 0.7164, 0.861], ["Al", 0.3655, 0.8408, 0.8136], ["O", 0.0979, 0.3621, 0.7248], ["Al", 0.1921, 0.0815, 0.5666], ["Al", 0.3049, 0.3037, 0.824], ["O", 0.2546, 0.0374, 0.9493], ["O", 0.48, 0.3268, 0.6167], ["O", 0.8811, 0.375, 0.4564], ["Al", 0.0657, 0.5045, 0.7094], ["O", 0.3231, 0.7986, 0.5905], ["O", 0.5149, 0.8186, 0.7803], ["Al", 0.1522, 0.1494, 0.9235], ["Al", 0.7516, 0.0573, 0.5856], ["O", 0.8839, 0.3664, 0.9859], ["Ga", 0.2234, 0.9496, 0.7257], ["Al", 0.8449, 0.6013, 0.7679], ["Al", 0.5426, 0.7727, 0.8974], ["O", 0.197, 0.0292, 0.6225], ["O", 0.1258, 0.6128, 0.8795], ["O", 0.6942, 0.9808, 0.6304], ["O", 0.8578, 0.0468, 0.8575], ["O", 0.0517, 0.5219, 0.4874], ["O", 0.9256, 0.5818, 0.7162], ["O", 0.2542, 0.7863, 0.9273], ["Al", 0.1252, 0.3761, 0.6306], ["O", 0.428, 0.057, 0.6395], ["O", 0.8657, 0.8761, 0.9825], ["O", 0.6194, 0.1088, 0.8685], ["Al", 0.3505, 0.5999, 0.8311], ["O", 0.302, 0.456, 0.5519], ["O", 0.5495, 0.5575, 0.6575], ["O", 0.8684, 0.5842, 0.8665], ["O", 0.0476, 0.2329, 0.6363], ["O", 0.8337, 0.9328, 0.5612], ["O", 0.361, 0.3559, 0.9802], ["Ga", 0.148, 0.4352, 0.8888], ["Al", 0.0897, 0.0974, 0.6619], ["O", 0.8632, 0.4522, 0.7929], ["Ga", 0.1382, 0.4877, 0.5343], ["O", 0.6367, 0.6286, 0.4503], ["O", 0.0469, 0.1979, 0.9601], ["O", 0.4392, 0.2629, 0.8534], ["O", 0.2453, 0.7268, 0.4901], ["O", 0.4725, 0.5582, 0.7913], ["Al", 0.711, 0.9913, 0.8469], ["O", 0.3083, 0.5853, 0.6416], ["O", 0.6356, 0.6389, 0.881], ["O", 0.1195, 0.1206, 0.4515], ["O", 0.778, 0.7469, 0.5031], ["O", 0.204, 0.5132, 0.9485], ["O", 0.2406, 0.2784, 0.9025], ["Al", 0.6675, 0.4938, 0.6945], ["O", 0.2605, 0.7126, 0.7989], ["O", 0.6587, 0.435, 0.5743], ["O", 0.1947, 0.1877, 0.8073], ["O", 0.0644, 0.3754, 0.5746], ["O", 0.3843, 0.8864, 0.9929], ["O", 0.2444, 0.2895, 0.4862], ["Al", 0.4066, 0.3119, 0.909], ["O", 0.5679, 0.3046, 0.7799], ["O", 0.7066, 0.3856, 0.8674], ["O", 0.4882, 0.5876, 0.574], ["O", 0.1807, 0.6194, 0.7194], ["Al", 0.4577, 0.4123, 0.7638], ["O", 0.9567, 0.9626, 0.479], ["O", 0.6027, 0.8811, 0.6932], ["O", 0.2889, 0.9557, 0.7782], ["O", 0.3159, 0.3466, 0.7693], ["Al", 0.5709, 0.0658, 0.9225], ["O", 0.0051, 0.3718, 0.8689], ["Ga", 0.8907, 0.0885, 0.7983], ["O", 0.4245, 0.7312, 0.8553], ["O", 0.4902, 0.2, 0.945], ["O", 0.2984, 0.851, 0.6801], ["Al", 0.5872, 0.1746, 0.5121], ["O", 0.48, 0.4998, 0.4874], ["O", 0.0887, 0.8387, 0.7294], ["Al", 0.7965, 0.7649, 0.5585], ["Al", 0.3308, 0.3058, 0.531], ["Al", 0.6317, 0.5721, 0.6081], ["Al", 0.137, 0.233, 0.7534], ["O", 0.7465, 0.6967, 0.8031], ["Al", 0.1307, 0.7123, 0.7646], ["Al", 0.5961, 0.6688, 0.7809], ["O", 0.6772, 0.8535, 0.8717], ["Ga", 0.621, 0.2605, 0.8361], ["Al", 0.3679, 0.213, 0.6237], ["O", 0.0027, 0.66, 0.7932], ["O", 0.9689, 0.1997, 0.7608], ["Al", 0.2301, 0.6984, 0.6719], ["O", 0.3007, 0.945, 0.8541], ["O", 0.6368, 0.2025, 0.6603], ["O", 0.5062, 0.3974, 0.7086], ["O", 0.5302, 0.7275, 0.952], ["O", 0.4794, 0.9353, 0.911], ["O", 0.0769, 0.8576, 0.5549], ["Al", 0.8467, 0.3153, 0.7635], ["O", 0.8569, 0.7642, 0.6709], ["O", 0.1065, 0.0477, 0.8818], ["Al", 0.9748, 0.2392, 0.5839], ["O", 0.7189, 0.5061, 0.9514], ["O", 0.0222, 0.7037, 0.9579], ["O", 0.0914, 0.7529, 0.6459], ["O", 0.6201, 0.1349, 0.5669], ["Ga", 0.7093, 0.8226, 0.6508], ["O", 0.4799, 0.4497, 0.9096], ["O", 0.2793, 0.9966, 0.533], ["O", 0.5596, 0.0863, 0.725], ["O", 0.9749, 0.9936, 0.6675], ["Ga", 0.6482, 0.279, 0.6037], ["Al", 0.9731, 0.9675, 0.5331], ["Al", 0.0608, 0.7309, 0.5891], ["O", 0.7349, 0.9791, 0.7888], ["Al", 0.3179, 0.9198, 0.9113], ["O", 0.6902, 0.0359, 0.9577], ["O", 0.823, 0.2041, 0.5929], ["O", 0.9309, 0.8037, 0.8664], ["Al", 0.5812, 0.0451, 0.6671], ["O", 0.5246, 0.0539, 0.4847], ["O", 0.2754, 0.4585, 0.845], ["O", 0.385, 0.8796, 0.4532]]}, "definitions": "The barrier for holes is the channel's valence edge less the insulator's, and that for electrons is the insulator's conduction edge less the channel's. By our own rule, the glass's valence edge passes over one filled level for every 20 anions, which in oxides usually puts it 0.2 to 0.7 eV under the highest, and with nitrogen can put it further. Its conduction edge passes over up to as many empty levels that are spread over fewer than ten atoms.", "run_times": ["r²SCAN and HSE06 on the channel's crystal in our DFT code (8 atoms): 26 s on 16 vCPUs (Intel Xeon).", "melt, quench and vibrations of the glass with PET-MAD, 6 runs (125 atoms): 2,874 to 4,564 s each on 4 vCPUs (AMD EPYC).", "r²SCAN relaxation of the glass in our DFT code, 6 runs (125 atoms): 117 to 201 s each on 16 vCPUs (AMD EPYC).", "levels of the glass in our DFT code, once with HSE06 and twice with dielectric-dependent PBE0, 6 runs (125 atoms): 174 to 413 s each on 16 vCPUs (AMD EPYC, Intel Xeon).", "melt and quench of the insulator on the channel with PET-MAD, 10 runs (239 atoms): 828 to 1,160 s each on 16 vCPUs (AMD EPYC, Intel Xeon).", "r²SCAN relaxation of the stack in our DFT code, 10 runs (239 atoms): 98 to 275 s each on 16 vCPUs (AMD EPYC, Intel Xeon)."]}